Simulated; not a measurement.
{"formula": "KTlNiCl6", "space_group": "P-31c", "property": "magnetic ordering temperature, exchange couplings and magnons", "method": {"name": "r²SCAN+U+rVV10 (U = 2.4 eV on Ni) fit to collinear orders' energies, with a classical Monte Carlo", "program": "The DFT code and UppASD 6.0.2", "known_error": "On oxides and fluorides with a U it was mostly too low, and came within a quarter of the measured ordering temperature for 7 of 9 in our first test but only 1 of 11 in a second, where it gave 0.1 to 2 times the measured one, and it was far too high for a ferromagnetic iodide."}, "notes": ["These values belong to the calculated collinear order, which may well not be the real one, and another order would have others.", "The couplings are from the energies of collinear orders, with the relaxed crystal held. 9 runs were made, in cells of up to 36 atoms. The k-meshes have 12 to 32 points.", "The model leaves out anisotropy, which can hold a collinear order against a small gain.", "The Curie–Weiss temperature is much rougher than an ordering temperature, and can have the wrong sign where couplings compete.", "A coupling's neighbours are the number of such pairs that an atom of its first site has, on average.", "With the same couplings, quantum spins S would have mean-field and Curie–Weiss temperatures (S + 1)/S times as large as these classical ones.", "With a U the couplings and magnons may still be too strong. Classical spins order too low, which can hide that in the temperature.", "The values leave out spin–orbit coupling.", "The remaining notes are on the crystal's structure and ground state.", "In our tests on five chlorides and bromides, the gap in r²SCAN with a U was up to 1.5 eV too narrow.", "r²SCAN+U+rVV10 can choose the wrong magnetic order, or give one to a crystal that really has none."], "caution": "Some of these results are doubtful; see the notes after them.", "structure": {"cell": {"a": 6.488, "c": 13.462}, "sites": [["K", "2b", 0, 0, 0], ["Tl", "2c", "1/3", "2/3", 0.25], ["Ni", "2d", "2/3", "1/3", 0.25], ["Cl", "12i", 0.0219, 0.3779, 0.6441]], "relaxed_in": "r²SCAN+U+rVV10 (U = 2.4 eV on Ni)", "starting_structure": "a calculated one from the Alexandria database"}, "values": {"curie_temperature_K": null, "mean_field_temperature_K": null, "curie_weiss_temperature_K": -0.84, "model_keeps_the_order": false, "magnon_bandwidth_meV": null, "mean_spins_with_what_they_induce_μB": {"Ni": 2.0}, "chief_couplings": [{"pair": "Ni–Ni", "distance_Å": 6.49, "neighbours": 6, "J_meV": -0.04}, {"pair": "Ni–Ni", "distance_Å": 7.7, "neighbours": 6, "J_meV": 0.01}]}, "ground_state": {"method": "r²SCAN+U+rVV10", "program": "dft", "energy_above_hull_meV_per_atom": 15, "magnetic_order": "ferromagnetic", "kind_of_order_is_decided_in_this_method": false}, "notes_on_the_results": {"notes": ["They are fitted to E = −Σ J e·e over pairs of unit vectors, so a positive J favours parallel spins. There are 2 couplings, out to 7.7 Å, which take in those of longer bonds. The fit misses the energies by 0.01 meV per spin, where those energies span 0.19 meV per spin. One of the orders lies 0.16 meV per spin below the calculated order.", "All of one atom's couplings add up to: Ni −0.22 meV.", "Cooled in UppASD, the model ends in a spiral with a period of about 10 Å, 0.17 meV per spin below this order. In that state the Ni–Ni pairs at 6.49 Å that are parallel in this order have a mean cosine of −0.49, and the Ni–Ni pairs at 7.70 Å that are parallel in this order have a mean cosine of +0.05.", "In a classical Monte Carlo (UppASD) the cooled state orders at 0.16 K, against 0.48 K in mean field. Since that state isn't the collinear order that was calculated, neither of its temperatures is given as a value.", "The remaining notes are on the crystal's structure and ground state.", "The magnetic order is undecided, since the lowest states are too close to rank with confidence."]}, "run_times": {"this_property": ["r²SCAN+U+rVV10 single point, 2 runs (18 atoms, 32 k-points, spin-polarised): 25 to 31 s each on 4 vCPUs (Intel Xeon).", "r²SCAN+U+rVV10 single point, 7 runs (36 atoms, spin-polarised): from 11 s to 27 s (both of those: 16 k-points) on 16 vCPUs (Intel Xeon), summing to 2.2 min.", "UppASD, classical Heisenberg Monte Carlo temperature scan with the model's ground state (2 spins and 12 couplings per cell, supercells of some thousands of spins): 27 s on 16 vCPUs (Intel Xeon).", "Together these used 46 vCPU-minutes."]}}